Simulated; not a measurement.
{"property": "core-level binding energies and their shifts (XPS)", "surface": "α-cristobalite SiO₂(101) with 4.9 single silanols per nm²", "species": "What this step leaves on the surface.", "step": "First ligand exchange, on α-cristobalite SiO₂(101) with 4.9 single silanols per nm²: SiPh(OMe)₃ binds at O–H and loses Ph as C₆H₆", "equation": "O–H* + SiPh(OMe)₃ → O–Si(OMe)₃* + C₆H₆", "notation": "A star marks what is bound to the surface. Ph is phenyl and OMe is methoxo.", "molecules": ["SiPh(OMe)₃, trimethoxy(phenyl)silane", "C₆H₆, benzene"], "structure_from": "r²SCAN+rVV10 in our DFT code relaxed it, after a search with a learned potential. In that functional the step's energy is -2.02 eV, where a negative one is downhill. That doesn't show that the step occurs, and the product may have lower forms.", "series": ["Core levels after a step on several surfaces: SiPh(OMe)₃ binds at X–H and loses Ph as C₆H₆, changing the surface", "Core levels after a step on α-cristobalite SiO₂(101) with 4.9 single silanols per nm²: Si(OMe)₃L binds at O–H and loses L as HL, changing the ligand L", "Core levels after a step on α-cristobalite SiO₂(101) with 4.9 single silanols per nm²: SiPh(OMe)₃ binds at O–H and loses L as HL, changing which ligand L reacts"], "slab": "The slab was cut from the bulk crystal, with two sheets of tetrahedra. Its lowest layers are held at the bulk's places, and their cut bonds are capped with H. Its top was annealed with the learned potential PET-MAD-S 1.6, and r²SCAN+rVV10 then chose among several forms. Here its cell has 67 O, 33 Si, 24 H and 3 C in all, on 1.63 nm², which makes 0.61 of the added species per nm².", "definition": "A binding energy is the energy that takes one electron out of that atom's core shell, with the other electrons relaxed and the nuclei held, as in the main line of an X-ray photoelectron spectrum (XPS). It counts from the clean face's vacuum level, with the substrate's own lines held where they are on the clean face, as spectra are aligned in practice. A measured spectrum counts from the sample's Fermi level, and so lies several eV lower, so it's the distances between the lines here, the substrate's included, that compare with one. A shift is this line less the other, so that a positive one is a higher binding energy. Its initial-state part is the change in the depth of the shell's Kohn–Sham level without a hole, and its final-state part is the rest, which is negative where the hole is better screened. Satellites, multiplets and vibrations are left out.", "method": "Plane-wave PAW DFT in VASP 6.6.1, in r²SCAN, HSE06 and PBEsol, all on that one structure, with a cutoff of 450 eV, real-space projectors, Gaussian smearing of 0.05 eV, the Γ point, and the Coulomb kernel cut off across the vacuum. The PAW files are O, Si_GW, H and C. Each energy is the difference of two self-consistent total energies, with and without the hole (ΔSCF). The hole is spherical and has no spin, and the rest of the core is frozen. The runs have no spin. The electron leaves the slab. Our own classical correction turns the thin slab, with a hole in every cell, into a thick solid with one hole. It treats the hole as a charge in a layered dielectric (after Komsa and Pasquarello, Phys. Rev. Lett. 110, 095505, 2013), whose permittivity is the slab's own answer to a field in r²SCAN. With a hole the bands' fillings are held, with few or no empty bands, so VASP's warnings of too few bands and of their order are expected. The energy is minimised until a step gains under 3 meV, or for at most 16 steps (twice, if those still gain over 30), in PBEsol from the ground state's orbitals, and then in each other functional from the last one's. That aims at the state which grows out of the ground state, though where the hole pulls an empty level down, electrons can drift into it. Charges are Bader's, from critic2, and count the hole's own. They're only a rough guide to a shift, since a hole makes its atom's basin swell, and the border between two atoms of one element moves easily. So a species' gain of Bader electrons overstates what the hole draws from the slab, most of all where its atom is bonded to the surface. A bond here is a distance within about 0.4 Å of the sum of two covalent radii. For H that is 0.3 Å, so a line's fragment may be named without an H that bridges to the surface.", "scale": "The calculation gives only differences, so each functional is made to match one measured line of each element, which no shift depends on: Si 2p3/2 at 107.1 eV in SiH4 gas (our estimate from the 107.3 eV that Ozaki et al., 2016 give for Si 2p, which we take for the doublet's centre); O 1s at 539.9 eV in H2O gas (as given by Ozaki et al., 2016); C 1s at 290.84 eV in CH4 gas (as given by Wang and Chong, 2025).", "known_errors": "Our lab check was on OH, water and small molecules on oxides, half of them on TiO₂. r²SCAN missed 14 measured shifts between two lines of one element in one sample by 0.30 eV on average, or 11% of their mean size (HSE06 by 0.31 eV and PBEsol by 0.29 eV), and by 1.1 at most, and had the right sign in 14 of the 14 of 0.2 eV or more. It missed 4 distances between lines of unlike elements by 0.34 eV on average, or 0.16% (HSE06 by 0.26 eV and PBEsol by 0.53 eV), and by 0.5 at most. That met our own marks. It had no case like this one, with such a species on this sort of substrate, so these values' errors may be larger. On the molecules by which we chose the PAW files, r²SCAN's shifts differed on average from those of all-electron PySCF, whose whole core relaxes, by 0.18 eV for Si (7%; 6 molecules; 0.11 eV in the final-state part alone), 0.03 eV for O (2%; 8 molecules; 0.05 eV in the final-state part alone) and 0.05 eV for C (1%; 10 molecules; 0.03 eV in the final-state part alone). In tests on a few insulators and semiconductors, a line moved by 0.03 eV on average and 0.16 at most with the holes twice as far apart, at the same coverage (21 holes, in PBEsol); by 0.03 eV on average and 0.10 at most with a thicker slab (9 holes, in PBEsol); by 0.01 eV on average and 0.08 at most with a finer k-mesh (15 holes, in PBEsol); by 0.03 eV on average and 0.13 at most with a cutoff of 600 eV and exact projectors (9 holes, in r²SCAN). Between our thin slabs of one compound, the distance of the substrate's own lines from each other varies by up to about 0.4 eV (0.7 in SrTiO₃). No shift of a surface species from a free molecule was checked against measurements, and such a one also has the error of the face's vacuum level. The lines are for this coverage, and include the field of the species in the other cells. In three PBEsol tests outside metals, a quarter of the coverage moved a line by 0.14 to 0.37 eV, or 14 to 27% of the species' change to the vacuum level. A line also depends on its structure: bonds 0.02 Å shorter moved one molecule's Hf 4f by 0.22 eV.", "substrate": {"about": "Its own lines are of a hole on one atom near the clean slab's middle, which is only 4 Å under its outermost atoms, moved by their initial-state shifts to the mean of that element's atoms there.", "binding_energy_eV": {"Si 2p3/2": {"r²SCAN": 108.64, "HSE06": 108.69, "PBEsol": 108.4}, "O 1s": {"r²SCAN": 537.97, "HSE06": 537.95, "PBEsol": 537.94}}, "electronic_permittivity_in_the_slab's_middle_in_r²SCAN": 2.2, "change_of_the_vacuum_level_from_the_clean_face's_in_r²SCAN_eV": -0.5}, "lines": [{"line": "Si 2p3/2", "atom": "Si1", "which_is": "Si in C3H9O3Si, bonded to 3 O, and to O of the surface", "atoms_like_it_with_itself": 1, "bond_lengths_ang": {"O": [1.61, 1.62, 1.63], "surface O": [1.61]}, "height_over_the_clean_face's_outermost_heavy_atom_ang": 1.1, "binding_energy_eV": {"r²SCAN": 108.48, "HSE06": 108.52, "PBEsol": 108.29}, "shifts": [{"from": "the substrate's own line", "eV": {"r²SCAN": -0.16, "HSE06": -0.17, "PBEsol": -0.12}, "initial-state_part_in_r²SCAN_eV": -0.25, "final-state_part_in_r²SCAN_eV": 0.09}, {"from": "free SiPh(OMe)3's Si bonded to 3 O and C", "eV": {"r²SCAN": 1.36, "HSE06": 1.35, "PBEsol": 1.27}, "initial-state_part_in_r²SCAN_eV": 1.62, "final-state_part_in_r²SCAN_eV": -0.26}], "in_r²SCAN": {"bader_charge_without_and_with_the_hole_e": [3.21, 3.45], "species'_gain_of_bader_electrons_with_the_hole": 0.21, "correction_for_the_hole's_images_already_included_eV": 2.2}}, {"line": "O 1s", "atom": "O2", "which_is": "O in C3H9O3Si, bonded to C and Si", "atoms_like_it_with_itself": 3, "bond_lengths_ang": {"C": [1.44], "Si": [1.62]}, "hydrogen_bonds": ["accepted from O, 1.87 Å from the H"], "height_over_the_clean_face's_outermost_heavy_atom_ang": 1.4, "binding_energy_eV": {"r²SCAN": 538.52, "HSE06": 538.49, "PBEsol": 538.6}, "shifts": [{"from": "the substrate's own line", "eV": {"r²SCAN": 0.55, "HSE06": 0.54, "PBEsol": 0.66}, "initial-state_part_in_r²SCAN_eV": 0.4, "final-state_part_in_r²SCAN_eV": 0.15}, {"from": "free SiPh(OMe)3's O bonded to C and Si", "eV": {"r²SCAN": 0.73, "HSE06": 0.72, "PBEsol": 0.7}, "initial-state_part_in_r²SCAN_eV": 1.29, "final-state_part_in_r²SCAN_eV": -0.56}], "in_r²SCAN": {"bader_charge_without_and_with_the_hole_e": [-1.38, -0.78], "species'_gain_of_bader_electrons_with_the_hole": 0.1, "range_of_the_like_atoms'_initial-state_shifts_from_this_one_eV": [-0.3, 0.11], "correction_for_the_hole's_images_already_included_eV": 2.21}}, {"line": "C 1s", "atom": "C3", "which_is": "C in C3H9O3Si, bonded to 3 H and O", "atoms_like_it_with_itself": 3, "bond_lengths_ang": {"H": [1.09, 1.09, 1.09], "O": [1.43]}, "height_over_the_clean_face's_outermost_heavy_atom_ang": 2.0, "binding_energy_eV": {"r²SCAN": 292.42, "HSE06": 292.45, "PBEsol": 292.32}, "shifts": [{"from": "free SiPh(OMe)3's C bonded to 3 H and O", "eV": {"r²SCAN": 0.29, "HSE06": 0.29, "PBEsol": 0.24}, "initial-state_part_in_r²SCAN_eV": 0.77, "final-state_part_in_r²SCAN_eV": -0.48}], "in_r²SCAN": {"bader_charge_without_and_with_the_hole_e": [0.56, -0.55], "species'_gain_of_bader_electrons_with_the_hole": 0.05, "range_of_the_like_atoms'_initial-state_shifts_from_this_one_eV": [-0.06, 0.14], "correction_for_the_hole's_images_already_included_eV": 2.26}}, {"line": "O 1s", "atom": "O4", "which_is": "surface O bonded to Si, and to Si of the species", "atoms_like_it_with_itself": 1, "bond_lengths_ang": {"Si": [1.61], "species Si": [1.61]}, "height_over_the_clean_face's_outermost_heavy_atom_ang": -0.4, "binding_energy_eV": {"r²SCAN": 538.2, "HSE06": 538.16, "PBEsol": 538.18}, "shifts": [{"from": "the substrate's own line", "eV": {"r²SCAN": 0.23, "HSE06": 0.21, "PBEsol": 0.23}, "initial-state_part_in_r²SCAN_eV": 0.2, "final-state_part_in_r²SCAN_eV": 0.03}], "in_r²SCAN": {"bader_charge_without_and_with_the_hole_e": [-1.63, -0.91], "correction_for_the_hole's_images_already_included_eV": 2.07}}], "agreement_of_the_functionals": {"shifts_whose_sign_they_agree_on": 6, "shifts_whose_sign_they_disagree_on": 0, "their_mean_span": "0.06 eV, or 11% of the shifts' mean size"}, "clean_face's_top_atoms'_binding_energies_in_r²SCAN_eV": ["O bonded to H and Si, 0.3 Å deep: 538.52", "Si bonded to 4 O, 1.4 Å deep: 108.74", "O bonded to 2 Si, 1.3 Å deep: 538.13", "Si bonded to 4 O, 1.8 Å deep: 108.64", "O bonded to 2 Si, 1.9 Å deep: 538.04", "Si bonded to 4 O, 2.3 Å deep: 108.73", "O bonded to 2 Si, 2.9 Å deep: 537.98", "Si bonded to 4 O, 2.9 Å deep: 108.63"], "structure": {"about": "In Å, with z along the outward normal. The atoms with lines are numbered, and the rest of the species and the slab's nearest atoms follow.", "cell_ang": [[12.857, 0.0, 0.0], [-2.052, 12.692, 0.0], [0.0, 0.0, 22.0]], "atoms": ["Si1 0.00 0.00 0.00", "O2 1.28 -0.96 0.28", "C3 -2.55 -0.11 0.81", "O4 -0.54 -0.07 -1.51", "C 1.15 -2.36 0.59", "H 0.44 -2.49 1.41", "H 0.82 -2.92 -0.29", "H 2.14 -2.72 0.88", "C 1.32 1.98 1.28", "O 0.52 1.54 0.17", "H 1.34 3.06 1.26", "H 2.33 1.59 1.18", "H 0.88 1.65 2.22", "O -1.17 -0.40 1.03", "H -2.69 0.94 0.53", "H -2.95 -0.74 0.01", "H -3.09 -0.31 1.73", "Si -0.53 -0.72 -2.99", "H -0.24 2.80 -0.67", "H 2.72 -0.26 -0.69", "O 0.09 0.35 -4.02", "O -2.02 -1.16 -3.40", "O 0.35 -2.08 -2.98", "O -0.77 3.52 -1.09", "O 3.46 -3.24 -1.43", "O 3.39 0.36 -0.99", "H -2.90 3.19 -1.20", "O -4.48 -1.27 -2.46", "H 4.36 -3.04 -1.14", "O -0.78 -4.45 -2.47", "O -3.83 3.14 -1.47", "Si 0.26 -3.64 -3.41", "O 1.74 -4.24 -3.18", "O -3.32 1.06 -3.05", "Si 0.90 1.76 -3.99", "O 2.05 1.75 -2.86", "Si -3.49 -0.49 -3.47"]}, "run_times": ["the ground state of a slab in VASP, in PBEsol and then r²SCAN and then HSE06, with its answer to a field (127 atoms): 1,391 s on 16 vCPUs (AMD EPYC).", "a core hole of a slab in VASP, in PBEsol and then r²SCAN and then HSE06, 4 runs (127 atoms): 572 to 960 s each on 16 vCPUs (AMD EPYC)."]}